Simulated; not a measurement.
{"material": "amorphous Si oxynitride with 37% N", "nominal_atomic_percent": {"N": 23.23, "O": 39.56, "Si": 37.21}, "how_its_cells_were_made": "The learned potential PET-MAD-S 1.6 cooled 6 melts of about 100 atoms (starting temperature 3900 to 4300 K) at 85 to 94 K/ps, with its pressure corrected to DFT's, to 45% of their starting temperature, and then to 300 K in a few ps. VASP, in r²SCAN+rVV10 without spin, then relaxed each glass's atoms and volume at 0 K. Springs kept the hot anions from pairing. So fast a quench leaves more disorder than a real glass has, and the composition may really crystallise or unmix.", "cell": "Number 2 of 6. One cell's values scatter about the glass's.", "atoms_in_the_cell": {"N": 22, "O": 39, "Si": 36}, "structure": {"method": "A learned potential's quench, last relaxed in r²SCAN+rVV10 by our DFT code.", "cubic_cell_side_angstrom": 10.624, "positions_angstrom": {"N": [[6.15, 2.23, 4.15], [1.19, 5.99, 6.54], [5.16, 3.18, 6.37], [6.96, 8.11, 6.05], [7.94, 9.76, 0.03], [5.28, 7.86, 10.3], [6.69, 5.1, 4.76], [8.23, 1.9, 0.22], [7.8, 7.81, 9.08], [9.95, 0.27, 1.91], [3.96, 9.53, 8.11], [4.55, 8.89, 5.28], [9.48, 5.68, 2.44], [3.18, 6.61, 4.42], [4.63, 3.92, 9.05], [10.17, 8.0, 2.14], [2.18, 8.52, 6.03], [4.38, 4.28, 3.21], [7.25, 3.81, 2.24], [1.63, 10.12, 3.42], [7.19, 7.25, 1.22], [2.47, 7.77, 9.8]], "O": [[1.71, 5.59, 2.48], [1.54, 0.01, 7.61], [9.02, 4.35, 0.21], [10.62, 3.68, 6.28], [9.84, 3.0, 2.32], [0.13, 6.37, 9.14], [10.36, 9.75, 5.73], [7.25, 3.32, 8.99], [2.07, 4.24, 4.7], [0.53, 7.07, 4.28], [6.44, 5.26, 7.42], [10.38, 8.91, 9.98], [3.02, 3.1, 0.49], [6.62, 5.48, 10.05], [9.74, 3.14, 8.63], [5.49, 2.64, 0.62], [4.58, 5.32, 0.78], [0.94, 1.73, 0.53], [5.78, 0.43, 6.11], [7.26, 0.96, 2.13], [8.02, 3.44, 6.43], [1.51, 2.06, 2.95], [8.14, 7.38, 3.83], [0.44, 8.24, 7.78], [9.45, 1.35, 6.86], [3.49, 1.31, 4.77], [5.67, 7.23, 3.64], [2.51, 3.78, 7.28], [1.61, 9.3, 1.16], [8.78, 9.5, 7.73], [0.79, 1.34, 5.22], [2.84, 0.72, 9.8], [9.11, 6.79, 6.95], [4.17, 7.2, 7.66], [3.36, 0.61, 1.61], [8.79, 0.99, 4.39], [6.76, 10.06, 4.06], [3.71, 1.58, 7.6], [3.89, 8.73, 2.6]], "Si": [[5.0, 1.74, 5.39], [0.35, 9.51, 2.22], [2.78, 9.81, 2.17], [8.5, 0.41, 1.0], [6.21, 4.55, 8.84], [8.65, 3.18, 9.79], [4.4, 3.81, 0.14], [6.95, 8.31, 10.47], [0.91, 7.82, 9.49], [10.61, 6.61, 7.53], [7.26, 0.96, 3.84], [0.23, 1.81, 1.98], [6.94, 2.45, 1.25], [2.56, 1.55, 0.5], [5.78, 6.39, 0.48], [8.6, 7.17, 2.29], [6.08, 9.56, 5.46], [8.91, 4.24, 1.85], [9.42, 2.95, 7.05], [1.47, 4.34, 6.19], [1.97, 1.04, 4.14], [9.96, 0.69, 5.5], [0.96, 9.41, 6.73], [8.91, 9.13, 9.34], [4.24, 7.87, 3.95], [1.78, 7.04, 5.29], [6.6, 4.2, 6.2], [3.02, 0.29, 8.29], [8.03, 7.99, 7.37], [2.97, 5.07, 3.58], [3.94, 8.04, 9.13], [3.97, 3.18, 7.63], [0.35, 6.47, 2.77], [6.88, 6.85, 4.67], [5.97, 3.98, 3.52], [3.76, 8.51, 6.74]]}}, "density": {"method": "The volume that VASP's r²SCAN+rVV10 gave after the learned potential's quench.", "known_error": "It was 4% from the measured density (root mean square) in 45 oxide glasses and dense films.", "g_per_cm3": 2.69}, "thermal_conductivity": {"method": "Calculated by the harmonic theory of Allen and Feldman, in r²SCAN+rVV10 without spin, by our plane-wave PAW DFT code. That relaxed the cell's atoms again at its volume, to 0.003 eV/Å, and found its force constants by perturbation theory, at 500 eV and Γ. They were interpolated to 4×4×4 wavevectors, with the long-ranged forces of the Born charges. A mode's diffusivity sums its couplings to the others by the heat flux, and we gave that sum's delta function a Gaussian's standard deviation of 1.7 meV, which is four spacings of the lower half of the modes. The modes have Bose–Einstein statistics, and the structure is frozen at every temperature. Anharmonicity, the long free paths of sound waves, any electrons' heat and a film's interfaces are left out.", "known_error": "It usually reads low, and it failed its check on films. For about 55 bulk oxide glasses at room temperature, it gave a median 0.8 of the measured value, and 0.65 to 1.1 for eight in ten. About a quarter of those were measured as diffusivities, which we multiplied by our own heat capacities. For 19 oxide and nitride films the median was 0.8 too, but that range was 0.5 to 1.6, and it predicted the changes between one laboratory's films no better than assuming none. In–Zn and In–Ga–Zn oxides read 0.45 to 0.75, and no oxide of Hf or Zr could be checked. Other temperatures are nearly unchecked, and the cold values can be much lower still, as Si₃N₄'s was at 100 K.", "at_300_k_w_per_m_k": 1.07, "along_x_y_and_z_at_300_k_w_per_m_k": [1.24, 0.957, 1.02], "by_temperature_w_per_m_k": {"100 K": 0.442, "150 K": 0.673, "200 K": 0.845, "250 K": 0.974, "300 K": 1.07, "400 K": 1.21, "500 K": 1.29, "600 K": 1.34}}, "dielectric_response": {"method": "Perturbation theory in r²SCAN+rVV10 by our DFT code, on a shifted 2×2×2 mesh, with the ions' part from the harmonic modes at Γ. One soft mode can dominate that part in a cell.", "known_error": "These weren't themselves checked against measurements. In 356 oxide cells both constants were a median 2% above those of a method in VASP, whose static constant erred by about 25% against measured oxides. That one was 1.6 to 1.8 times too high for five of nine films with much La or Zr, and only 0.4 to 0.6 of the four highest measured constants, those of Nb₂O₅, SrTa₂O₆, LaLuO₃ and a bismuth borate.", "electronic_dielectric_constant": 2.91, "static_dielectric_constant": 5.62, "mean_born_charges_e": {"N": -2.14, "O": -1.76, "Si": 3.22}}, "run_times": ["r²SCAN+rVV10 relaxation, perturbation theory with a field and Allen–Feldman sums in our DFT code (97 atoms): 438 s on 16 vCPUs (AMD EPYC)."]}